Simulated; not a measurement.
{"molecule": "Rh(allyl)(CO)3", "what": "How (allyl)tricarbonylrhodium ionises, takes up an electron and breaks into ions, in the gas", "formula": "C6H5O3Rh", "ligands": {"allyl": "allyl", "CO": "carbonyl"}, "about": "Each species is calculated as one molecule in vacuum, in its lowest form found. Molecules are chosen to fill series, and some have never been made.", "series": ["The ions of M(allyl)(CO)3, in the gas", "The ions of Rh(CO)3X, in the gas", "The ions of Rh(allyl)(CO)ₙ, in the gas", "Ions by the loss of allyl from M(allyl)(CO)3, in the gas", "Ions by the loss of X from Rh(CO)3X, in the gas", "Ions by the loss of allyl from Rh(allyl)(CO)ₙ, in the gas", "Ions by the loss of CO from M(allyl)(CO)3, in the gas", "Ions by the loss of CO from Rh(CO)3X, in the gas", "Ions by the loss of CO from Rh(allyl)(CO)ₙ, in the gas"], "method": {"program": "PySCF 2.15.1, with density fitting. Our own code converges most of its orbitals, by direct minimisation, moves the atoms, and does some of its sums in a faster order.", "structures": "Relaxed in ωB97X-D3(BJ) and def2-TZVP (def2-SVP on C and H past 12 atoms), with core potentials beyond Kr, and with diffuse s and p functions for an anion. Differences of its forces gave the harmonic vibrations. Hirshfeld's charges and spins rest on spherical, spin-restricted Hartree–Fock atoms in their ground configurations, with fractional fillings.", "search": "A neutral's shapes, conformers and spins were searched with the learned potential OrbMol-v2, and then with DFT. Each ion was relaxed in its likely spins, first in def2-SVP, from the neutral's structure, from forms that the potential proposed and, with up to 8 atoms, from stretched and bent ones. It's the lowest form that any start reached, even if its bonds changed. Other isomers weren't searched for, and may lie lower.", "energies": "Differences of single points on those structures, with all electrons and scalar relativity (X2C), in x2c-TZVPPall with diffuse s, p and d functions (on H, x2c-TZVPall with a diffuse s). Each electronic state is the lowest found in ωB97X-D3(BJ), and the other methods start from it. Open shells are unrestricted, and so is a singlet where that was found to lower it. The main method is ωB97M-V, whose VV10 term is added after convergence, and B2GP-PLYP is a double hybrid. Each species has the spin that is lowest in ωB97M-V, unless all three other functionals put another lower. PBE0, and r²SCAN more so, tend to spread a hole or an extra electron too widely, which makes such ions too stable. An anion counts only if it holds its electron, in ωB97M-V and at its own structure, since the energy of one that doesn't depends on the basis.", "shared_terms": "Every method's value includes the same spin–orbit shift, from two-component X2C with Boettger's screening, in a split-valence basis, with 30% exact and 70% non-collinear Slater exchange, whose spin part is scaled where a transition metal's spin would otherwise change. In tests that scaling itself lowered a state by up to 0.14 eV (2% of an ionisation energy), and which states had it isn't recorded. The shift can also miss much of a degenerate level's lowering, which matters most in small radicals of heavy metals. Adiabatic values and thresholds are for 0 K, with the same unscaled zero-point energies. Vertical ones have none. An affinity is positive where the anion lies below the neutral.", "neutrals_whose_search_was_refined_in_PBE0-D3(BJ)_in_dft": ["Rh(allyl)(CO)3", "Rh(CO)3", "allyl", "Rh(allyl)(CO)2", "CO"]}, "checks_against_measurements": ["On 24 measured vertical ionisation energies of transition metals' compounds (d⁰ and d¹⁰ halides and oxides, metallocenes and two carbonyls), ωB97M-V is off by a mean of 0.22 eV (2.3%), which passes the limit of 5% that was set beforehand, as do its trends. It had no case like this one, so this counts as unchecked.", "On 23 measured adiabatic ionisation energies of transition metals' compounds (small oxides, carbonyls, Cp compounds and three monofluorides), ωB97M-V is off by a mean of 0.22 eV (2.9%), which passes the limit of 5% that was set beforehand, as do its trends. It had no case like this one, so this counts as unchecked.", "On 36 measured adiabatic electron affinities of transition metals' compounds (mostly oxides and carbonyls, with only two halides), ωB97M-V is off by a mean of 0.20 eV (9.8%), which passes the limit of 12% that was set beforehand, as do its trends. It had no case like this one, so this counts as unchecked.", "On 14 measured vertical detachment energies (two thirds of them of metal halides' closed-shell anions), ωB97M-V is off by a mean of 0.13 eV (2.7%), but that is too few to judge. It gave no value for 1 more. Its mean signed error is -2.0%, and its largest is 0.22 eV. Its differences between related molecules are 17% off, and 5 of the 5 that are clearly not zero have the right sign. The other methods' mean errors are PBE0-D3(BJ) 11.1% on 14, r²SCAN-D4 15.0% on 14, B2GP-PLYP-D3(BJ) 5.4% on 14, CCSD(T) 1.2% on 14.", "On 16 measured thresholds of dissociative ionisation (of halomethanes, three hydrides and three carbonyls), ωB97M-V is off by a mean of 0.25 eV (2.1%), which passes the limit of 3% that was set beforehand, as do its trends. It had no case like this one, so this counts as unchecked.", "Vertical affinities and the other thresholds have no check of their own."], "check_of_the_search": "120 of these molecules, of up to 25 atoms, were drawn at random and calculated again from other starts, with twice the search. Of 63 main-group ones, 59 kept their ionisation energies and adiabatic affinity within 0.05 eV (about 0.5% of an ionisation energy), and in 1 a value changed by over 0.2 eV or only one search found the ion. Of 57 with a transition metal, 54 kept their ionisation energies and adiabatic affinity within 0.05 eV (about 0.5% of an ionisation energy), and in none a value changed by over 0.2 eV or only one search found the ion.", "check_in_a_second_code": "Psi4 1.11 repeated ωB97M-V's single points for 56 small molecules drawn at random, from its own first guess and with no search for the electronic state. Of 99 adiabatic ionisation energies and affinities, 88 agree within 0.02 eV (about 0.2% of an ionisation energy, or 1% of an affinity), and 9 differ by over 0.1 eV. In 8 of those Psi4's total energies are the higher, as they would be if it stopped in a higher state. The median difference is 0.3 meV. ", "doubts": ["Some of these results are doubtful; see the notes after them."], "ionisation": {"vertical_ionisation_energy": {"eV": {"ωB97M-V": 7.93, "PBE0-D3(BJ)": 8.0, "r²SCAN-D4": 8.08, "B2GP-PLYP-D3(BJ)": 8.31}, "agreement": "They agree on its sign, and span 0.38 eV (5% of ωB97M-V's).", "of_which_eV": {"spin–orbit": -0.01}}, "adiabatic_ionisation_energy": {"eV": {"ωB97M-V": 7.28, "PBE0-D3(BJ)": 7.44, "r²SCAN-D4": 7.59, "B2GP-PLYP-D3(BJ)": 7.77}, "agreement": "They agree on its sign, and span 0.49 eV (7% of ωB97M-V's).", "of_which_eV": {"zero-point": 0.0, "spin–orbit": 0.0}}, "the_ion's_relaxation_from_the_neutral's_structure_in_ωB97M-V_eV": -0.66, "the_orbital_that_is_emptied_in_ωB97M-V": {"percent_on": {"Rh 4d": 55, "C 2p": 20, "C 2s": 12, "O 2p": 6, "beyond the free atoms' filled and partly filled shells": 4}, "rms_radius_Å": 1.6, "without_that_electron_it_is_a": "doublet"}}, "attachment": {"adiabatic_electron_affinity": {"the_ion_is": "rearranged", "eV": {"ωB97M-V": 0.54, "PBE0-D3(BJ)": 0.81, "r²SCAN-D4": 1.04, "B2GP-PLYP-D3(BJ)": 0.71}, "agreement": "They agree on its sign, and span 0.50 eV (93% of ωB97M-V's).", "of_which_eV": {"zero-point": 0.12, "spin–orbit": 0.0}}, "anion's_vertical_detachment_energy": {"the_ion_is": "rearranged", "eV": {"ωB97M-V": 1.57, "PBE0-D3(BJ)": 1.69, "r²SCAN-D4": 1.77, "B2GP-PLYP-D3(BJ)": 1.64}, "agreement": "They agree on its sign, and span 0.20 eV (13% of ωB97M-V's).", "of_which_eV": {"spin–orbit": 0.0}}, "the_extra_electron's_orbital_in_the_relaxed_anion_in_ωB97M-V": {"percent_on": {"C 2p": 57, "Rh 4d": 18, "O 2p": 10, "C 2s": 8, "beyond the free atoms' filled and partly filled shells": 7}, "rms_radius_Å": 2.4, "without_that_electron_it_is_a": "singlet"}, "notes": ["At the neutral's structure, Rh(allyl)(CO)3⁻ isn't bound in these calculations, so no vertical affinity is given.", "Rh(allyl)(CO)3⁻ has 1 stretched or broken Rh–C bond (3.36 Å).", "A spectrum is unlikely to show the adiabatic value, since that form is so unlike the neutral, and a barrier may lie between them."]}, "breaking": {"a_threshold_is": "The least energy that an electron has to bring, for two parts at rest in their lowest forms. An ion can appear later than that, since no barrier or rate of breaking is calculated, and attachment happens only at the molecule's resonances, which aren't calculated either. A negative threshold means that the step gives out energy. To break a bond into neutrals or an ion pair, an electron usually has to excite the molecule first, which can take several eV more than the energy given. Only the breaks that are listed were calculated, and another, such as one within a ligand or the loss of H2 or HX, may need less.", "breaks": [{"parts": [{"species": "Rh(CO)3", "name": "tricarbonylrhodium", "spins": {"Rh(CO)3": "doublet", "Rh(CO)3⁺": "singlet", "Rh(CO)3⁻": "singlet"}, "in_ωB97M-V_eV": {"adiabatic ionisation energy": 7.27, "adiabatic electron affinity": 2.15}}, {"species": "allyl", "name": "allyl radical", "spins": {"allyl": "doublet", "allyl⁺": "singlet", "allyl⁻": "singlet"}, "in_ωB97M-V_eV": {"adiabatic ionisation energy": 8.01, "adiabatic electron affinity": 0.49}}], "thresholds": [{"bond dissociation energy at 0 K": "Rh(allyl)(CO)3 → Rh(CO)3 + allyl", "eV": {"ωB97M-V": 2.3, "PBE0-D3(BJ)": 2.21, "r²SCAN-D4": 2.2, "B2GP-PLYP-D3(BJ)": 2.65}, "agreement": "They agree on its sign, and span 0.45 eV (20% of ωB97M-V's).", "of_which_eV": {"zero-point": -0.18, "spin–orbit": 0.0}}, {"dissociative ionisation": "e⁻ + Rh(allyl)(CO)3 → Rh(CO)3⁺ + allyl + 2 e⁻", "eV": {"ωB97M-V": 9.58, "PBE0-D3(BJ)": 9.72, "r²SCAN-D4": 9.92, "B2GP-PLYP-D3(BJ)": 10.27}, "agreement": "They agree on its sign, and span 0.69 eV (7% of ωB97M-V's).", "of_which_eV": {"zero-point": -0.13, "spin–orbit": 0.0}, "dissociation_energy_of_Rh(allyl)(CO)3⁺_into_these_in_ωB97M-V_eV": 2.29}, {"dissociative ionisation": "e⁻ + Rh(allyl)(CO)3 → Rh(CO)3 + allyl⁺ + 2 e⁻", "eV": {"ωB97M-V": 10.32, "PBE0-D3(BJ)": 10.39, "r²SCAN-D4": 10.5, "B2GP-PLYP-D3(BJ)": 10.62}, "agreement": "They agree on its sign, and span 0.30 eV (3% of ωB97M-V's).", "of_which_eV": {"zero-point": -0.12, "spin–orbit": 0.0}, "dissociation_energy_of_Rh(allyl)(CO)3⁺_into_these_in_ωB97M-V_eV": 3.03}, {"dissociative attachment": "e⁻ + Rh(allyl)(CO)3 → Rh(CO)3⁻ + allyl", "eV": {"ωB97M-V": 0.15, "PBE0-D3(BJ)": -0.11, "r²SCAN-D4": -0.33, "B2GP-PLYP-D3(BJ)": -0.05}, "agreement": "They disagree on its sign, and span 0.48 eV (320% of ωB97M-V's).", "of_which_eV": {"zero-point": -0.2, "spin–orbit": 0.0}, "dissociation_energy_of_Rh(allyl)(CO)3⁻_into_these_in_ωB97M-V_eV": 0.69}, {"dissociative attachment": "e⁻ + Rh(allyl)(CO)3 → Rh(CO)3 + allyl⁻", "eV": {"ωB97M-V": 1.82, "PBE0-D3(BJ)": 1.81, "r²SCAN-D4": 1.86, "B2GP-PLYP-D3(BJ)": 2.18}, "agreement": "They agree on its sign, and span 0.37 eV (20% of ωB97M-V's).", "of_which_eV": {"zero-point": -0.26, "spin–orbit": 0.0}, "dissociation_energy_of_Rh(allyl)(CO)3⁻_into_these_in_ωB97M-V_eV": 2.36}, {"ion pair": "e⁻ + Rh(allyl)(CO)3 → Rh(CO)3⁻ + allyl⁺ + e⁻", "eV": {"ωB97M-V": 8.16, "PBE0-D3(BJ)": 8.08, "r²SCAN-D4": 7.98, "B2GP-PLYP-D3(BJ)": 7.92}, "agreement": "They agree on its sign, and span 0.24 eV (3% of ωB97M-V's).", "of_which_eV": {"zero-point": -0.13, "spin–orbit": 0.0}}]}, {"parts": [{"species": "Rh(allyl)(CO)2", "name": "(allyl)dicarbonylrhodium", "spins": {"Rh(allyl)(CO)2": "singlet", "Rh(allyl)(CO)2⁺": "doublet", "Rh(allyl)(CO)2⁻": "doublet"}, "in_ωB97M-V_eV": {"adiabatic ionisation energy": 7.7, "adiabatic electron affinity": 0.28}}, {"species": "CO", "name": "carbon monoxide", "spins": {"CO": "singlet", "CO⁺": "doublet"}, "in_ωB97M-V_eV": {"adiabatic ionisation energy": 14.21}, "notes": ["No form of CO⁻ was found that holds its electron and lies less than 1 eV above CO, in ωB97X-D3(BJ) and without zero-point energy."]}], "thresholds": [{"bond dissociation energy at 0 K": "Rh(allyl)(CO)3 → Rh(allyl)(CO)2 + CO", "eV": {"ωB97M-V": 0.31, "PBE0-D3(BJ)": 0.5, "r²SCAN-D4": 0.63, "B2GP-PLYP-D3(BJ)": 0.6}, "agreement": "They agree on its sign, and span 0.32 eV (103% of ωB97M-V's).", "of_which_eV": {"zero-point": -0.08, "spin–orbit": 0.0}}, {"dissociative ionisation": "e⁻ + Rh(allyl)(CO)3 → Rh(allyl)(CO)2⁺ + CO + 2 e⁻", "eV": {"ωB97M-V": 8.0, "PBE0-D3(BJ)": 8.37, "r²SCAN-D4": 8.69, "B2GP-PLYP-D3(BJ)": 8.76}, "agreement": "They agree on its sign, and span 0.76 eV (9% of ωB97M-V's).", "of_which_eV": {"zero-point": -0.07, "spin–orbit": -0.02}, "dissociation_energy_of_Rh(allyl)(CO)3⁺_into_these_in_ωB97M-V_eV": 0.72}, {"dissociative ionisation": "e⁻ + Rh(allyl)(CO)3 → Rh(allyl)(CO)2 + CO⁺ + 2 e⁻", "eV": {"ωB97M-V": 14.52, "PBE0-D3(BJ)": 14.47, "r²SCAN-D4": 14.46, "B2GP-PLYP-D3(BJ)": 14.63}, "agreement": "They agree on its sign, and span 0.17 eV (1% of ωB97M-V's).", "of_which_eV": {"zero-point": -0.08, "spin–orbit": 0.0}, "dissociation_energy_of_Rh(allyl)(CO)3⁺_into_these_in_ωB97M-V_eV": 7.24}, {"dissociative attachment": "e⁻ + Rh(allyl)(CO)3 → Rh(allyl)(CO)2⁻ + CO", "eV": {"ωB97M-V": 0.03, "PBE0-D3(BJ)": 0.05, "r²SCAN-D4": 0.02, "B2GP-PLYP-D3(BJ)": 0.16}, "agreement": "They leave its sign open, as one is within 0.05 eV of zero, and span 0.14 eV.", "of_which_eV": {"zero-point": -0.17, "spin–orbit": 0.0}, "dissociation_energy_of_Rh(allyl)(CO)3⁻_into_these_in_ωB97M-V_eV": 0.57}, {"ion pair": "e⁻ + Rh(allyl)(CO)3 → Rh(allyl)(CO)2⁻ + CO⁺ + e⁻", "eV": {"ωB97M-V": 14.24, "PBE0-D3(BJ)": 14.02, "r²SCAN-D4": 13.85, "B2GP-PLYP-D3(BJ)": 14.19}, "agreement": "They agree on its sign, and span 0.39 eV (3% of ωB97M-V's).", "of_which_eV": {"zero-point": -0.17, "spin–orbit": 0.0}}]}], "notes": ["In ωB97M-V the lowest dissociative ionisation here is e⁻ + Rh(allyl)(CO)3 → Rh(allyl)(CO)2⁺ + CO + 2 e⁻, at 8.00 eV. It's the lowest in the other methods too.", "In ωB97M-V the lowest dissociative attachment here is e⁻ + Rh(allyl)(CO)3 → Rh(allyl)(CO)2⁻ + CO, at 0.03 eV. Another is lower in PBE0-D3(BJ), r²SCAN-D4 and B2GP-PLYP-D3(BJ)."]}, "structures": [{"species": "Rh(allyl)(CO)3", "spin": "singlet", "in_ωB97X-D3(BJ)": {"parts": [{"part": "Rh", "count": 1, "Hirshfeld_charge_e": 0.23}, {"part": "allyl", "count": 1, "distances_Å": {"Rh–C": [2.13, 2.181, 2.184]}, "Hirshfeld_charge_e": -0.1}, {"part": "CO", "count": 1, "distances_Å": {"Rh–C": 2.01}, "Hirshfeld_charge_e": -0.03}, {"part": "CO", "count": 2, "distances_Å": {"Rh–C": 1.928}, "Hirshfeld_charge_e": -0.05}], "angles_degrees": {"C–Rh–C": [96, 106, 107], "C–Rh–allyl": [107, 119, 120]}, "zero_point_energy_eV": 2.613, "atoms_Å": "Rh 0.000 0.000 0.000; C 1.282 0.229 -1.752; C -0.058 -0.062 -2.128; C -1.031 0.887 -1.705; H 2.058 -0.520 -1.935; H 1.627 1.267 -1.780; H -0.343 -1.032 -2.544; H -2.091 0.661 -1.852; H -0.780 1.951 -1.730; C 0.491 1.704 0.947; O 0.764 2.652 1.512; C 1.114 -1.378 0.759; O 1.796 -2.189 1.178; C -1.643 -0.625 0.792; O -2.634 -0.987 1.226"}}, {"species": "Rh(allyl)(CO)3⁺", "spin": "doublet", "⟨S²⟩_in_ωB97M-V": 0.76, "starts_relaxed": {"by the learned potential": 28, "by DFT": 2}, "in_ωB97X-D3(BJ)": {"parts": [{"part": "Rh", "count": 1, "Hirshfeld_charge_e": 0.39, "Hirshfeld_spin": 0.79}, {"part": "allyl", "count": 1, "distances_Å": {"Rh–C": [2.182, 2.213, 2.213]}, "Hirshfeld_charge_e": 0.22, "Hirshfeld_spin": 0.03}, {"part": "CO", "count": 1, "distances_Å": {"Rh–C": 2.039}, "Hirshfeld_charge_e": 0.14, "Hirshfeld_spin": 0.1}, {"part": "CO", "count": 2, "distances_Å": {"Rh–C": 2.008}, "Hirshfeld_charge_e": 0.13, "Hirshfeld_spin": 0.04}], "angles_degrees": {"C–Rh–C": [95, 100], "C–Rh–allyl": [100, 128]}, "zero_point_energy_eV": 2.617, "atoms_Å": "Rh 0.000 0.000 0.000; C 1.369 0.458 -1.677; C 0.052 0.303 -2.161; C -0.982 1.113 -1.641; H 2.124 -0.285 -1.947; H 1.755 1.456 -1.445; H -0.215 -0.627 -2.680; H -2.020 0.868 -1.882; H -0.790 2.165 -1.407; C 0.487 1.709 1.000; O 0.756 2.660 1.536; C 1.291 -1.162 1.009; O 2.039 -1.789 1.568; C -1.678 -0.341 1.050; O -2.628 -0.498 1.631"}}, {"species": "Rh(allyl)(CO)3⁻", "spin": "doublet", "⟨S²⟩_in_ωB97M-V": 0.78, "starts_relaxed": {"by the learned potential": 24, "by DFT": 3}, "in_ωB97X-D3(BJ)": {"parts": [{"part": "Rh", "count": 1, "Hirshfeld_charge_e": 0.14, "Hirshfeld_spin": 0.28}, {"part": "allyl", "count": 1, "distances_Å": {"Rh–C": [2.205, 2.596, 3.361]}, "Hirshfeld_charge_e": -0.42, "Hirshfeld_spin": 0.37}, {"part": "CO", "count": 1, "distances_Å": {"Rh–C": 1.907}, "Hirshfeld_charge_e": -0.23, "Hirshfeld_spin": 0.07}, {"part": "CO", "count": 1, "distances_Å": {"Rh–C": 1.916}, "Hirshfeld_charge_e": -0.25, "Hirshfeld_spin": 0.22}, {"part": "CO", "count": 1, "distances_Å": {"Rh–C": 1.894}, "Hirshfeld_charge_e": -0.24, "Hirshfeld_spin": 0.06}], "angles_degrees": {"C–Rh–C": [101, 103, 128], "C–Rh–allyl": [97, 112, 118]}, "zero_point_energy_eV": 2.492, "atoms_Å": "Rh 0.000 0.000 0.000; C 2.489 0.735 -2.135; C 1.148 0.478 -2.279; C 0.051 1.290 -1.788; H 2.837 1.630 -1.607; H 3.245 0.018 -2.469; H 0.868 -0.439 -2.815; H -0.883 1.213 -2.358; H 0.306 2.331 -1.554; C 0.468 1.458 1.137; O 0.698 2.349 1.838; C 0.720 -1.517 0.923; O 1.029 -2.403 1.604; C -1.736 -0.634 -0.414; O -2.814 -0.990 -0.648"}}], "notes_on_the_results": {"doubts": ["ωB97M-V lies 0.37 eV outside the other functionals' range for e⁻ + Rh(allyl)(CO)3 → Rh(allyl)(CO)2⁺ + CO + 2 e⁻, so the main value is unsure. In smaller compounds of transition metals where it did so, CCSD(T) usually lay towards the others."]}, "run_times": ["ωB97X-D3(BJ) relaxations of a neutral species, with its vibrations, and its single points in four functionals and with spin–orbit coupling, and its ions at that structure, its Hartree–Fock orbitals and its dipole in small fields, in PySCF, 3 runs (7 to 15 atoms): 613 to 950 s each on 8 vCPUs (AMD EPYC, Intel Xeon).", "search over the ions' shapes, conformers and spins, with the learned potential OrbMol-v2, 4 runs (7 to 15 atoms): 38 to 120 s each on 4 vCPUs (AMD EPYC).", "ωB97X-D3(BJ) relaxations of a cation, with its vibrations, and its single points in four functionals and with spin–orbit coupling, in PySCF, 3 runs (7 to 15 atoms): 638 to 1,423 s each on 8 vCPUs (AMD EPYC, Intel Xeon).", "ωB97X-D3(BJ) relaxations of an anion, with its vibrations, and its single points in four functionals and with spin–orbit coupling, in PySCF, 3 runs (7 to 15 atoms): 781 to 1,914 s each on 8 vCPUs (AMD EPYC, Intel Xeon).", "ωB97X-D3(BJ) relaxations of a neutral species, with its vibrations, and its single points in four functionals and with spin–orbit coupling, and its ions at that structure, its Hartree–Fock orbitals and its dipole in small fields, in PySCF, 2 runs (2 to 8 atoms): 21 to 275 s each on 4 vCPUs (AMD EPYC).", "ωB97X-D3(BJ) relaxations of a cation, with its vibrations, and its single points in four functionals and with spin–orbit coupling, in PySCF, 2 runs (2 to 8 atoms): 26 to 130 s each on 4 vCPUs (AMD EPYC).", "ωB97X-D3(BJ) relaxations of an anion, with its vibrations, and its single points in four functionals and with spin–orbit coupling, in PySCF (8 atoms): 205 s on 4 vCPUs (AMD EPYC).", "ωB97X-D3(BJ) relaxations of an anion, in PySCF (2 atoms): 14 s on 4 vCPUs (AMD EPYC)."]}